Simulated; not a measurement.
{"formula": "Y2Ir3ZnGe4", "space_group": "P-4m2", "property": "orbital make-up of the electronic states", "method": {"name": "r²SCAN, with Löwdin's projections of the states", "program": "our DFT code", "known_error": "In our tests on 61 crystals, our DFT code and VASP agreed within 0.05 eV on a centre and 1 point on a share nine times in ten, but another choice of orbitals often changes a share by 10 to 60% of itself, and typically moves a centre by 0.1 eV, or by 0.3 for an early metal's d and 0.7 for a metal's p."}, "notes": ["Our DFT code projects the states on free atoms' orbitals, made orthogonal by Löwdin's method, and our own script averages over energy, so counts and shares are approximate.", "A shell's centre is the mean energy of the middle 80% of its filled states, over all its element's atoms, and its marks are the means around their 10% and 90% points. Its count includes its share of the bonds, so a formally empty shell has one too.", "In our tests against measurement (in arXiv:1505.05245 and arXiv:2007.11150), r²SCAN put the d states of Zn and Cd 1.6 to 3.2 eV too high.", "Energies are from the Fermi level, and states are counted down to −12 eV, or −17 for Y 4d, Zn 3d, Ge 4s and Ge 4p. A shell may have gaps between its marks, so its centre is a mean and needn't be a level. Weight in a distant band can pull a mark far out, and the centre too.", "Densities of states are of both spins, and are converged to about 5%, except beside narrow peaks and in dips. Those at the Fermi level are averaged over about 0.1 eV, so beside a steep edge they take in its tail.", "The rest of the states lies in shells that aren't named, such as most elements' outer s, or in no orbital, as between the atoms. Most metals' empty p shells aren't projected on, so their neighbours' counts and shares take in part of that weight.", "The d shell of Y is wide enough to take in part of the neighbours' states, so its weight in the filled states and at the Fermi level can be too high.", "These states are calculated without spin–orbit coupling, which would split Ir 5d."], "values": {"filled_shells": {"Y 4d": {"electrons_per_atom": 2.1, "centre_eV": -2.68, "lower_mark_eV": -8.2, "upper_mark_eV": -0.3}, "Ir 5d": {"electrons_per_atom": 8.2, "centre_eV": -3.05, "lower_mark_eV": -5.5, "upper_mark_eV": -1.1}, "Zn 3d": {"electrons_per_atom": 9.9, "centre_eV": -7.81, "lower_mark_eV": -8.0, "upper_mark_eV": -7.5}, "Ge 4s": {"electrons_per_atom": 1.4, "centre_eV": -9.58, "lower_mark_eV": -11.4, "upper_mark_eV": -4.5}, "Ge 4p": {"electrons_per_atom": 3.0, "centre_eV": -3.96, "lower_mark_eV": -7.1, "upper_mark_eV": -0.8}}, "states_at_the_fermi_level_per_eV_per_atom": 0.46, "mean_states_per_eV_per_atom_in_ranges_from_the_fermi_level": {"−1.5 to 0 eV": 0.56, "−0.3 to 0 eV": 0.49, "0 to 0.3 eV": 0.42, "0 to 1.5 eV": 0.34}, "shares_at_the_fermi_level_percent": {"Ir 5d": 36, "Ge 4p": 28, "Y 4d": 26, "Ge 4s": 2, "the rest": 8}, "states_at_the_fermi_level_per_eV_per_atom_of_its_element": {"Y 4d": 0.6, "Ir 5d": 0.56, "Zn 3d": 0.019, "Ge 4s": 0.025, "Ge 4p": 0.32}}, "structure": {"cell": {"a": 4.177, "c": 10.274}, "sites": [["Y", "2g", 0, 0.5, 0.2556], ["Ir", "1a", 0, 0, 0], ["Ir", "2g", 0, 0.5, 0.6264], ["Zn", "1b", 0.5, 0.5, 0], ["Ge", "1c", 0.5, 0.5, 0.5], ["Ge", "1d", 0, 0, 0.5], ["Ge", "2g", 0, 0.5, 0.8603]], "relaxed_in": "r²SCAN", "starting_structure": "a calculated one from the Alexandria database"}, "ground_state": {"method": "r²SCAN", "program": "our DFT code", "energy_above_hull_meV_per_atom": 75, "magnetic_order": "none"}, "notes_on_the_results": {"notes": ["Within 1.5 eV of the Fermi level the density of states, per eV and atom and averaged over about 0.1 eV, is highest (0.67) at −0.75 eV. Within 1.5 eV of the Fermi level it is lowest (0.26) at +1.30 eV."]}, "run_times": {"this_property": ["Our DFT code, r²SCAN single point with density of states (10 atoms, 324 k-points, 1,792-point k-mesh for the density of states): 24 s on 16 vCPUs (AMD EPYC)."]}}